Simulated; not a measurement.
{"material": "Cu(001) on Sr-ended SrMoO₃(001) (cubic perovskite structure)", "family": "metal films on metallic oxides", "design": {"metal": "Cu(001)", "substrate": "SrMoO3(001):Sr"}, "interface": "Cu(001) on Sr-ended SrMoO₃(001) (cubic perovskite structure)", "metal_structure": "fcc", "model": "A clean film on a clean face, at 0 K. It is strained to a common cell with at least six of its atoms to a layer, and never to a smaller one or a multiple of that, even where the two lattices match, so it usually meets the face at many different sites. The work of adhesion is the work to part them, or twice the metal's surface energy if that is less. The contact angle follows from it by the Young–Dupré equation.", "method": "r²SCAN+rVV10 with PAW at 450 eV, in the DFT code. The learned potential PET-MAD searched for the face's reconstruction and the film's placing, and DFT relaxed the lowest that it found, with the ceramic's lower half held and the film's outer layers rigid. There is no dipole correction. Each material's crystal and surface energy, and an insulator's band edges, were calculated once beforehand, and aren't among this design's timed runs.", "check_against_measurements": {"summary": "No measurement of wetting was found for these crystals, so the values are unchecked. On insulating oxides and halides, the same method's changes were 0.73 J/m² off, against 0.84 for predicting none.", "properties": {}}, "warnings": ["This face's ending names its highest atoms, or an ionic crystal's highest cation, which needn't make up its whole outer plane."], "caution": "Some of these results are doubtful; see the notes after them.", "work_of_adhesion_J_per_m2": 1.2, "work_to_part_J_per_m2": 1.2, "work_to_part_before_sides_relax_J_per_m2": 1.49, "work_to_part_by_PET_MAD_J_per_m2": 0.9, "contact_angle_degrees": 114, "metal_surface_energy_J_per_m2": 2.02, "ceramic_surface_energy_mean_of_both_faces_J_per_m2": 1.56, "first_layer_above_highest_ceramic_atom_angstrom": 2.97, "first_layer_to_nearest_ceramic_atom": {"Cu–Sr": {"least_angstrom": 3.06, "mean_angstrom": 3.37}, "Cu–O": {"least_angstrom": 3.04, "mean_angstrom": 3.47}, "Cu–Mo": {"least_angstrom": 4.94, "mean_angstrom": 5.24}}, "in_the_top_angstrom_of_a_cell_of_the_bare_face": "1 O and 1 Sr", "area_angstrom2": 78.4, "film_principal_strains": [-0.0244, -0.0244], "angle_as_laid_between_film_shortest_in_plane_bond_and_face_shortest_repeat_degrees": 29.7, "k_mesh": [3, 3, 1], "crystals": ["SrMoO₃ is indexed in Pm-3m, with a = 3.961 Å, as DFT relaxed it. It started from the Materials Project's entry mp-18747, which PET-MAD relaxed first."], "structure_relaxed_by_PET_MAD": {"cell_angstrom": [[3.961, 7.922, 0.0], [-7.922, 3.961, 0.0], [0.0, 0.0, 29.388]], "elements": ["Sr", "Sr", "Sr", "Sr", "Sr", "O", "O", "O", "O", "O", "Mo", "Mo", "Mo", "Mo", "Mo", "O", "O", "O", "O", "O", "O", "O", "O", "O", "O", "Sr", "Sr", "Sr", "Sr", "Sr", "O", "O", "O", "O", "O", "Mo", "Mo", "Mo", "Mo", "Mo", "O", "O", "O", "O", "O", "O", "O", "O", "O", "O", "Sr", "Sr", "Sr", "Sr", "Sr", "O", "O", "O", "O", "O", "Mo", "Mo", "Mo", "Mo", "Mo", "O", "O", "O", "O", "O", "O", "O", "O", "O", "O", "Cu", "Cu", "Cu", "Cu", "Cu", "Cu", "Cu", "Cu", "Cu", "Cu", "Cu", "Cu", "Cu", "Cu", "Cu", "Cu", "Cu", "Cu", "Cu", "Cu", "Cu", "Cu", "Cu", "Cu", "Cu", "Cu", "Cu", "Cu", "Cu", "Cu", "Cu", "Cu", "Cu", "Cu", "Cu", "Cu", "Cu", "Cu", "Cu", "Cu", "Cu", "Cu", "Cu", "Cu", "Cu", "Cu", "Cu", "Cu", "Cu", "Cu", "Cu", "Cu"], "positions_angstrom": [[-1.994, 1.99, 15.418], [-2.034, 5.895, 15.404], [-1.963, 9.836, 15.431], [-5.946, 5.967, 15.425], [1.954, 5.968, 15.427], [-3.896, 3.954, 15.304], [-3.958, 7.904, 15.306], [3.893, 7.943, 15.318], [-0.009, 3.944, 15.305], [0.039, 7.964, 15.307], [-3.965, 3.958, 13.407], [-3.962, 7.925, 13.411], [3.961, 7.923, 13.423], [0.002, 3.963, 13.407], [0.002, 7.924, 13.405], [-1.978, 3.965, 13.346], [-1.977, 7.924, 13.389], [-5.942, 3.963, 13.424], [1.982, 3.966, 13.38], [1.982, 7.923, 13.342], [0.001, 9.903, 13.356], [-3.961, 5.94, 13.373], [-3.955, 9.904, 13.391], [0.007, 1.981, 13.365], [0.004, 5.943, 13.392], [-1.981, 1.976, 11.396], [-1.986, 5.939, 11.393], [-1.987, 9.9, 11.389], [-5.947, 5.938, 11.391], [1.979, 5.942, 11.393], [-3.98, 3.966, 11.408], [-3.958, 7.929, 11.41], [0.02, -0.004, 11.415], [0.009, 3.969, 11.408], [-0.01, 7.916, 11.407], [-3.961, 3.961, 9.437], [-3.961, 7.922, 9.437], [0.0, 0.0, 9.437], [-0.0, 3.961, 9.437], [-0.0, 7.922, 9.437], [-1.98, 3.961, 9.437], [-1.98, 7.922, 9.437], [-5.941, 3.961, 9.437], [1.98, 3.961, 9.437], [1.98, 7.922, 9.437], [-3.961, 1.98, 9.437], [-3.961, 5.941, 9.437], [-3.961, 9.902, 9.437], [-0.0, 1.98, 9.437], [0.0, 5.941, 9.437], [-1.98, 1.98, 7.331], [-1.98, 5.941, 7.331], [-1.98, 9.902, 7.331], [-5.941, 5.941, 7.331], [1.981, 5.941, 7.331], [-3.96, 3.96, 7.475], [-3.96, 7.921, 7.475], [-3.96, 11.882, 7.475], [0.001, 3.96, 7.475], [0.001, 7.921, 7.475], [-3.96, 3.961, 5.55], [-3.96, 7.922, 5.55], [-7.921, 3.961, 5.55], [0.0, 3.961, 5.55], [0.0, 7.922, 5.55], [-1.98, 3.96, 5.5], [-1.98, 7.921, 5.5], [-5.941, 3.96, 5.5], [-5.941, 7.921, 5.5], [1.981, 7.921, 5.5], [0.0, 9.902, 5.501], [-3.961, 5.941, 5.501], [-3.961, 9.902, 5.501], [0.0, 1.98, 5.501], [0.0, 5.941, 5.501], [2.018, 15.38, 18.413], [-1.019, 10.792, 18.424], [-3.169, 9.58, 18.446], [-0.097, 14.134, 18.418], [-2.222, 12.921, 18.458], [-4.37, 11.722, 18.326], [-6.482, 10.483, 18.488], [-1.342, 16.258, 18.414], [-3.474, 15.038, 18.387], [-5.603, 13.835, 18.5], [0.202, 8.656, 18.36], [-4.657, 17.22, 18.429], [1.144, 12.009, 18.403], [-0.258, 6.996, 20.249], [0.646, 10.332, 20.249], [-1.472, 9.115, 20.239], [1.576, 13.691, 20.241], [-0.547, 12.466, 20.249], [-2.698, 11.252, 20.244], [-4.817, 10.034, 20.249], [0.348, 15.816, 20.248], [-1.781, 14.601, 20.245], [-3.909, 13.377, 20.247], [-6.041, 12.159, 20.253], [-2.998, 16.722, 20.251], [-5.127, 15.524, 20.252], [2.031, 15.363, 22.107], [-1.016, 10.792, 22.107], [-3.149, 9.574, 22.107], [-0.102, 14.144, 22.107], [-2.235, 12.925, 22.107], [-4.368, 11.706, 22.107], [-6.501, 10.488, 22.107], [-1.321, 16.277, 22.107], [-3.454, 15.058, 22.107], [-5.586, 13.839, 22.107], [0.203, 8.66, 22.107], [-4.672, 17.191, 22.107], [1.117, 12.011, 22.107], [-0.254, 6.984, 23.888], [0.66, 10.335, 23.888], [-1.473, 9.117, 23.888], [1.574, 13.687, 23.888], [-0.559, 12.468, 23.888], [-2.692, 11.249, 23.888], [-4.825, 10.031, 23.888], [0.355, 15.82, 23.888], [-1.778, 14.601, 23.888], [-3.911, 13.382, 23.888], [-6.044, 12.164, 23.888], [-2.997, 16.734, 23.888], [-5.129, 15.515, 23.888]]}, "structure_relaxed_by_DFT": {"cell_angstrom": [[3.961, 7.922, 0.0], [-7.922, 3.961, 0.0], [0.0, 0.0, 29.388]], "elements": ["Sr", "Sr", "Sr", "Sr", "Sr", "O", "O", "O", "O", "O", "Mo", "Mo", "Mo", "Mo", "Mo", "O", "O", "O", "O", "O", "O", "O", "O", "O", "O", "Sr", "Sr", "Sr", "Sr", "Sr", "O", "O", "O", "O", "O", "Mo", "Mo", "Mo", "Mo", "Mo", "O", "O", "O", "O", "O", "O", "O", "O", "O", "O", "Sr", "Sr", "Sr", "Sr", "Sr", "O", "O", "O", "O", "O", "Mo", "Mo", "Mo", "Mo", "Mo", "O", "O", "O", "O", "O", "O", "O", "O", "O", "O", "Cu", "Cu", "Cu", "Cu", "Cu", "Cu", "Cu", "Cu", "Cu", "Cu", "Cu", "Cu", "Cu", "Cu", "Cu", "Cu", "Cu", "Cu", "Cu", "Cu", "Cu", "Cu", "Cu", "Cu", "Cu", "Cu", "Cu", "Cu", "Cu", "Cu", "Cu", "Cu", "Cu", "Cu", "Cu", "Cu", "Cu", "Cu", "Cu", "Cu", "Cu", "Cu", "Cu", "Cu", "Cu", "Cu", "Cu", "Cu", "Cu", "Cu", "Cu", "Cu"], "positions_angstrom": [[-1.981, 1.977, 15.415], [-2.01, 5.914, 15.418], [-1.958, 9.887, 15.411], [-5.945, 5.979, 15.417], [2.002, 5.956, 15.414], [-3.903, 3.95, 15.31], [-3.994, 7.909, 15.313], [3.896, 7.916, 15.314], [0.002, 3.918, 15.311], [0.031, 7.983, 15.313], [-3.962, 3.96, 13.401], [-3.964, 7.921, 13.401], [3.96, 7.919, 13.405], [-0.0, 3.96, 13.403], [-0.002, 7.921, 13.405], [-1.978, 3.962, 13.337], [-1.982, 7.919, 13.382], [-5.943, 3.959, 13.399], [1.978, 3.962, 13.346], [1.977, 7.918, 13.325], [-0.005, 9.904, 13.332], [-3.963, 5.94, 13.358], [-3.959, 9.9, 13.363], [0.001, 1.976, 13.344], [-0.003, 5.942, 13.392], [-1.98, 1.98, 11.411], [-1.98, 5.94, 11.405], [-1.98, 9.902, 11.404], [-5.943, 5.942, 11.406], [1.981, 5.943, 11.406], [-3.976, 3.966, 11.387], [-3.954, 7.922, 11.387], [0.016, -0.006, 11.388], [0.002, 3.971, 11.388], [-0.014, 7.907, 11.39], [-3.961, 3.961, 9.437], [-3.961, 7.922, 9.437], [0.0, 0.0, 9.437], [0.0, 3.961, 9.437], [0.0, 7.922, 9.437], [-1.98, 3.961, 9.437], [-1.98, 7.922, 9.437], [-5.941, 3.961, 9.437], [1.98, 3.961, 9.437], [1.98, 7.922, 9.437], [-3.961, 1.98, 9.437], [-3.961, 5.941, 9.437], [-3.961, 9.902, 9.437], [0.0, 1.98, 9.437], [0.0, 5.941, 9.437], [-1.98, 1.98, 7.331], [-1.98, 5.941, 7.331], [-1.98, 9.902, 7.331], [-5.941, 5.941, 7.331], [1.981, 5.941, 7.331], [-3.96, 3.96, 7.475], [-3.96, 7.921, 7.475], [-3.96, 11.882, 7.475], [0.001, 3.96, 7.475], [0.001, 7.921, 7.475], [-3.96, 3.961, 5.55], [-3.96, 7.922, 5.55], [-7.921, 3.961, 5.55], [0.0, 3.961, 5.55], [0.0, 7.922, 5.55], [-1.98, 3.96, 5.5], [-1.98, 7.921, 5.5], [-5.941, 3.96, 5.5], [-5.941, 7.921, 5.5], [1.981, 7.921, 5.5], [0.0, 9.902, 5.501], [-3.961, 5.941, 5.501], [-3.961, 9.902, 5.501], [0.0, 1.98, 5.501], [0.0, 5.941, 5.501], [2.028, 15.363, 18.395], [-1.024, 10.794, 18.4], [-3.145, 9.575, 18.408], [-0.103, 14.14, 18.386], [-2.232, 12.927, 18.42], [-4.372, 11.706, 18.326], [-6.502, 10.484, 18.432], [-1.322, 16.282, 18.384], [-3.455, 15.053, 18.357], [-5.585, 13.84, 18.45], [0.207, 8.665, 18.342], [-4.673, 17.2, 18.395], [1.124, 12.008, 18.366], [-0.255, 6.988, 20.214], [0.654, 10.336, 20.208], [-1.468, 9.112, 20.207], [1.569, 13.685, 20.205], [-0.556, 12.467, 20.216], [-2.698, 11.254, 20.211], [-4.819, 10.034, 20.205], [0.354, 15.82, 20.217], [-1.777, 14.608, 20.206], [-3.91, 13.38, 20.211], [-6.044, 12.16, 20.207], [-3.001, 16.729, 20.212], [-5.127, 15.52, 20.212], [2.03, 15.363, 22.063], [-1.017, 10.792, 22.063], [-3.15, 9.574, 22.063], [-0.103, 14.144, 22.063], [-2.235, 12.925, 22.063], [-4.368, 11.707, 22.063], [-6.501, 10.488, 22.063], [-1.321, 16.277, 22.063], [-3.454, 15.058, 22.063], [-5.587, 13.839, 22.063], [0.202, 8.66, 22.063], [-4.673, 17.191, 22.063], [1.116, 12.011, 22.063], [-0.255, 6.984, 23.843], [0.659, 10.336, 23.843], [-1.474, 9.117, 23.843], [1.573, 13.687, 23.843], [-0.56, 12.468, 23.843], [-2.692, 11.25, 23.843], [-4.825, 10.031, 23.843], [0.354, 15.82, 23.843], [-1.778, 14.601, 23.843], [-3.911, 13.382, 23.843], [-6.044, 12.164, 23.843], [-2.997, 16.734, 23.843], [-5.13, 15.515, 23.843]]}, "notes_on_the_results": {"known_limit": "There is no Hubbard U, and no spin unless the metal is a magnet, so the oxide's metal ions at the cut face may be poorly described. "}, "run_times": ["search of a film's placings with PET-MAD (127 atoms): 107 s on 16 vCPUs (AMD EPYC).", "r²SCAN+rVV10 relaxation of a slab, 5 runs (52 to 127 atoms): 52 to 317 s each on 16 vCPUs (AMD EPYC, Intel Xeon)."]}